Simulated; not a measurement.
{"compound": "Al(C7H9N)Cl3", "formula": "C7H9AlCl3N", "g_per_mol": 240.5, "ligands_with_charges_guessed_from_their_bond_lengths": {"C7H9N": "Cc1cncc(C)c1, bound by 1 N in the start", "Cl": "[Cl-], bound by 1 Cl in the start"}, "crystal": "This packing is hypothetical. The start is the measured structure of Ga(C7H9N)Cl3 (at 143 K, Nogai et al., 2003, doi:10.1039/b305792e; COD 7013238), with its Ga replaced by Al. A real crystal of the compound, if there is one, may pack or join in another way, which would probably make it less volatile. As it's used here, it's in P-1 and is made of molecules, with 2 C7H9AlCl3N in a primitive cell.", "method": "Plane-wave PAW DFT in VASP 6.6.1, at 520 eV, without spin–orbit coupling. rev-vdW-DF2 relaxed the crystal, with its cell and in its starting symmetry unless a mode at Γ proved clearly unstable, and the free molecule. r²SCAN-D4, r²SCAN+rVV10 and, in all but the dearest crystals, PBE0-D4 are single points on those structures. The compound is taken to stay this crystal and to evaporate whole: melting, other crystal forms, the loss of a ligand and decomposition weren't calculated, so a value doesn't show that it can be sublimed. Each molecule is in a cube that keeps it over 9 Å from its images, with a dipole correction. The crystal's k-mesh is 3×2×2 for its energies, in a primitive cell of 6.9×9.1×9.5 Å. PBE0's exact exchange is cut off at 7 Å in both phases. No larger or smaller molecule was tried in the vapour. Every method shares rev-vdW-DF2's harmonic vibrations. The crystal has no thermal expansion or disorder, which overstates the entropy of sublimation and the pressure. The gas is ideal, with one conformer and any mirror image. Above its melting point the real pressure is the liquid's, which is lower. The vibrations come from finite differences, of 0.007 Å in the gas and 0.015 Å in the crystal, in a cell of 126 atoms at one k-point, with Phonopy and no dipole–dipole correction. Imaginary modes count as real, and none as under 8 cm⁻¹. By our own approximation, each group that can turn has a weak further spring, so that its entropy tends to a free rotor's and doesn't grow without limit.", "known_errors": ["In a check against measurements, rev-vdW-DF2 met our marks for enthalpies and temperatures, but missed our mark for changes between like compounds. They're mostly halides, carbonyls, cyclopentadienyls and β-diketonates, with no amide or alkoxide. Some vibrations, single points and gases' shapes were redone after its first scores.", "On 69 measured crystals the enthalpy's mean error was 13% in rev-vdW-DF2, 13% in r²SCAN-D4, 19% in r²SCAN+rVV10 and 11% in PBE0-D4, with biases of +8%, +3%, +17% and +3%. Part of that is the measurements', as two of one compound differ by 13% on average, in the 39 that have several. In rev-vdW-DF2 the change between 92 like pairs was off by 14 kJ/mol (81% of its mean size), with the right sign in 40 of the 53 changes of 10 kJ/mol or more.", "On 29, the kelvins at which a measured pressure is reached were off by 8%, 12%, 8% and 12%, in that order of methods, and the pressures by a mean 1.0, 1.6, 1.0 and 1.7 powers of ten. For the 16 metal-organics, hypothetical packings included, log10 of the calculated pressure over the measured one averaged +1.2, +1.9, +0.1 and +2.4, and 9 M(acac)3's entropies of sublimation were 12 to 20% too high, which r²SCAN+rVV10's high enthalpies offset.", "Hypothetical packings were off by 24% in 25 enthalpies and 15% in 6 temperatures, in rev-vdW-DF2. The worst temperature, ZrBr4's, was off by -44%.", "A second DFT program, our DFT code, repeated 44 early crystals' static energies on the same structures. It differed by a mean 1.5% in r²SCAN+rVV10, but was always lower in rev-vdW-DF2: by 4 to 7% for compounds with carbon, and by up to 18% for halides.", "In small crystals, 680 eV (six tested) or finer grids (five) moved the static energies by 0.6% at most. Another 3 Å on the least vacuum and the mesh's least repeat (eleven) moved them by up to 0.3%, or 2% in SbI3. A larger cell for the vibrations moved six crystals' entropies by up to 1.6%, and their lowest optical modes by up to 7%, but in 39 whose first cell had forces of over 0.04 eV/Å it moved the entropy by up to 6%, and in 17 of those a low mode by 10 to 58%. ", "For a random 30 early molecules of over 35 atoms, a longer search of the gas's shapes, from another seed, gained at most 0.6 kJ/mol (0.3% of the static energy). "], "spin": {"net_unpaired_electrons": "0", "about": "No other spin of the crystal's own molecule was calculated."}, "sublimation": [{"change": "Al(C7H9N)Cl3, crystal → Al(C7H9N)Cl3, gas", "static_energy_kJ_per_mol": {"rev-vdW-DF2": 124.6, "r²SCAN-D4": 115.6, "r²SCAN+rVV10": 125.4, "PBE0-D4": 118.5, "range": "9.8 kJ/mol, 8% of their mean size"}, "enthalpy_at_298_K_kJ_per_mol": {"rev-vdW-DF2": 118.2, "r²SCAN-D4": 109.2, "r²SCAN+rVV10": 119.0, "PBE0-D4": 112.1, "range": "9.8 kJ/mol, 9% of their mean size"}, "entropy_at_298_K_and_1_bar_J_per_mol_K": 227, "zero_point_change_kJ_per_mol": -3.7}], "vapour_pressure_over_the_crystal": {"°C": [25, 100, 150, 200], "log10_Pa": {"r²SCAN-D4": [-2.3, 1.5, 3.3, 4.7], "r²SCAN+rVV10": [-4.0, 0.1, 2.1, 3.6], "PBE0-D4": [-2.8, 1.1, 2.9, 4.3]}, "K_at_which_it_is_133_Pa_(1_Torr)": {"rev-vdW-DF2": 422, "r²SCAN-D4": 389, "r²SCAN+rVV10": 425, "PBE0-D4": 399, "range": "36 K, 9% of their mean size"}}, "parts_of_the_first_static_energy_kJ_per_mol": {"parting_the_rigid_molecules_in_rev-vdW-DF2": 131.9, "their_relaxing_in_the_gas_in_rev-vdW-DF2": -7.3, "the_D4_term_of_r²SCAN-D4": 53.0, "the_D4_term_of_PBE0-D4": 95.9}, "in_rev-vdW-DF2": {"mean_bonds_Å": {"relaxed_crystal": {"Al–Cl": 2.141, "Al–N": 1.938}, "gas": {"Al–Cl": 2.129, "Al–N": 1.982}}, "crystal": {"density_g_per_cm3": 1.498, "short_contacts_between_molecules_Å": {"Cl···H": 2.81, "Cl···C": 3.42, "C···H": 2.85, "Cl···Al": 4.17}, "lowest_optical_modes_at_Γ_cm-1": "24 40 46 48 56 59 62 69 78 82 94 98", "space_group": "P-1", "hall_symbol": "-P 1", "cell_Å_and_degrees": [6.925, 9.129, 9.479, 88.403, 71.63, 70.271], "fractional_sites": "Cl 0.4032 0.7867 0.0160; Cl 0.2371 0.7890 0.4084; Cl 0.8422 0.8943 0.2241; Al 0.1537 0.8936 0.2208; N 0.1298 0.1101 0.2419; C 0.0824 0.4196 0.2852; C 0.2476 0.1500 0.3133; C 0.9890 0.2225 0.1907; C 0.2300 0.3047 0.3371; C 0.9579 0.3803 0.2113; C 0.3675 0.3405 0.4161; C 0.7919 0.5017 0.1598; H 0.0634 0.5425 0.3028; H 0.3575 0.0547 0.3532; H 0.8983 0.1834 0.1334; H 0.5407 0.2891 0.3496; H 0.3262 0.4671 0.4361; H 0.3480 0.2884 0.5237; H 0.7522 0.4521 0.0727; H 0.8463 0.5994 0.1178; H 0.6396 0.5523 0.2535"}, "gas": {"Al(C7H9N)Cl3": {"search": "The learned potential OrbMol-v2 relaxed 16 shaken starts, with any groups turned, and no other isomer tried. DFT relaxed the shape that it has in the crystal's start, and the potential's lowest. The first ended lower, by 0.5 kJ/mol.", "ligand_atoms_at_bonding_distance": "Al has 3 Cl and 1 N", "dipole_D": 10.18, "symmetry_within_0.3_Å": {"symmetry_number": 1}, "lowest_modes_cm-1": "1 35 39 50 83 115 121 139 177 189 192 221", "structure_Å": "Cl 0.008 1.777 -2.129; Cl -2.325 -0.845 -1.445; Cl -1.981 1.905 0.845; Al -1.082 0.694 -0.658; N 0.344 -0.291 0.302; C 2.464 -1.581 1.504; C 0.794 -1.463 -0.193; C 0.936 0.246 1.388; C 1.861 -2.152 0.379; C 2.010 -0.367 2.031; C 2.335 -3.456 -0.198; C 2.645 0.260 3.238; H 3.305 -2.093 1.982; H 0.264 -1.847 -1.067; H 0.516 1.190 1.741; H 3.390 -3.388 -0.505; H 2.262 -4.264 0.546; H 1.741 -3.746 -1.075; H 2.138 1.192 3.520; H 3.705 0.491 3.048; H 2.610 -0.423 4.101"}}}, "doubts": ["Some of these results are doubtful; see the notes after them."], "notes_on_the_results": {"doubts": ["Free Al(C7H9N)Cl3 has 1 mode under 15 cm⁻¹ in size. Unless it's only a group's turning, such a mode swings too far in the harmonic model, and each may overstate the pressure two to four times."]}, "run_times": ["r²SCAN single point on a molecule, to choose its spin, in VASP (21 atoms): 36 s on 16 vCPUs (Intel Xeon).", "rev-vdW-DF2 relaxation of a crystal and its cell in VASP (42 atoms): 300 s on 16 vCPUs (AMD EPYC).", "rev-vdW-DF2 force constants of a crystal by finite differences in VASP, 2 runs (126 atoms): 4,001 to 4,318 s each on 16 vCPUs (AMD EPYC).", "phonons and free energies from the force constants, in Phonopy (42 atoms): 2 s on 4 vCPUs (AMD EPYC).", "single points on a crystal, up to r²SCAN+rVV10, in VASP (42 atoms): 198 s on 16 vCPUs (AMD EPYC).", "single points on a crystal, up to PBE0, in VASP (42 atoms): 1,422 s on 16 vCPUs (AMD EPYC).", "rev-vdW-DF2 single point on a molecule in its crystal's shape, in VASP (21 atoms): 74 s on 16 vCPUs (AMD EPYC).", "a search of a molecule's shapes, with the learned potential OrbMol-v2 (21 atoms): 30 s on 8 vCPUs (AMD EPYC).", "rev-vdW-DF2 relaxation of a molecule in VASP, 2 runs (21 atoms): 279 to 606 s each on 16 vCPUs (AMD EPYC).", "rev-vdW-DF2 force constants of a molecule by finite differences in VASP, 2 runs (21 atoms): 1,812 to 1,890 s each on 16 vCPUs (AMD EPYC).", "single points on a molecule, up to r²SCAN+rVV10, in VASP (21 atoms): 200 s on 16 vCPUs (Intel Xeon).", "single points on a molecule, up to PBE0, in VASP (21 atoms): 104 s on 16 vCPUs (AMD EPYC)."]}